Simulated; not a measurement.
{"formula": "Ra2Fe(HP2O7)(P2O7)", "space_group": "P1", "property": "magnetic ordering temperature, exchange couplings and magnons", "method": {"name": "r²SCAN+U (U = 2.5 eV on Fe) fit to collinear orders' energies, with a classical Monte Carlo", "program": "The DFT code and UppASD 6.0.2", "known_error": "On oxides and fluorides with a U it was mostly too low, and came within a quarter of the measured ordering temperature for 7 of 9 in our first test but only 1 of 11 in a second, where it gave 0.1 to 2 times the measured one, and it was far too high for a ferromagnetic iodide."}, "notes": ["The couplings are from the energies of collinear orders, with the relaxed crystal held. 14 runs were made, in cells of up to 44 atoms. The k-meshes have 16 to 27 points.", "The magnons are from linear spin-wave theory without anisotropy.", "The Curie–Weiss temperature is much rougher than an ordering temperature, and can have the wrong sign where couplings compete.", "A coupling's neighbours are the number of such pairs that an atom of its first site has, on average.", "With the same couplings, quantum spins S would have mean-field and Curie–Weiss temperatures (S + 1)/S times as large as these classical ones.", "With a U the couplings and magnons may still be too strong. Classical spins order too low, which can hide that in the temperature.", "The values leave out spin–orbit coupling.", "The remaining notes are on the crystal's structure and ground state.", "Nearly all the compounds of Ra from which the hull is built are copies of like elements' compounds, so a missing competing phase is likelier than usual.", "In our tests on oxides, the gap in r²SCAN with a U missed measured ones by 0.5 eV on average, and was about as often too wide as too narrow.", "r²SCAN+U can choose the wrong magnetic order, or give one to a crystal that really has none."], "caution": "Some of these results are doubtful; see the notes after them.", "values": {"neel_temperature_K": null, "mean_field_temperature_K": 3.8, "curie_weiss_temperature_K": -3.8, "model_keeps_the_order": true, "magnon_bandwidth_meV": 0.39, "fastest_magnon_speed_km_per_s": 0.29, "slowest_magnon_speed_km_per_s": 0.03, "mean_spins_with_what_they_induce_μB": {"Fe": 5.0}, "chief_couplings": [{"pair": "Fe–Fe", "distance_Å": 4.89, "neighbours": 2, "spins": "opposed", "J_meV": -0.48}, {"pair": "Fe–Fe", "distance_Å": 8.74, "neighbours": 2, "spins": "opposed", "J_meV": -0.01}, {"pair": "Fe–Fe", "distance_Å": 9.31, "neighbours": 2, "spins": "opposed", "J_meV": 0.0}]}, "structure": {"cell": {"a": 4.885, "b": 7.776, "c": 8.738, "alpha": 108.3, "beta": 97.16, "gamma": 105.78}, "sites": [["Ra", "1a", 0, 0, 0], ["Ra", "1a", 0.3131, 0.9452, 0.4819], ["Fe", "1a", 0.1514, 0.468, 0.7342], ["H", "1a", 0.1849, 0.4903, 0.2272], ["P", "1a", 0.5346, 0.6346, 0.1083], ["P", "1a", 0.6055, 0.2876, 0.8768], ["P", "1a", 0.7025, 0.648, 0.5965], ["P", "1a", 0.7794, 0.2984, 0.3613], ["O", "1a", 0.3158, 0.6173, 0.2225], ["O", "1a", 0.383, 0.5991, 0.606], ["O", "1a", 0.4108, 0.6696, 0.9561], ["O", "1a", 0.4138, 0.3103, 0.7374], ["O", "1a", 0.4894, 0.143, 0.2716], ["O", "1a", 0.4959, 0.0868, 0.8773], ["O", "1a", 0.5688, 0.4261, 0.049], ["O", "1a", 0.7302, 0.506, 0.4256], ["O", "1a", 0.8118, 0.8484, 0.594], ["O", "1a", 0.818, 0.7887, 0.2054], ["O", "1a", 0.8953, 0.6286, 0.7381], ["O", "1a", 0.898, 0.2671, 0.5193], ["O", "1a", 0.9267, 0.3429, 0.8726], ["O", "1a", 0.9934, 0.3203, 0.2521]], "relaxed_in": "r²SCAN+U (U = 2.5 eV on Fe)", "starting_structure": "a guess, made by putting other elements into another crystal's structure, with its cell estimated from like compounds, by learned potentials and a fit to DFT's volumes"}, "ground_state": {"method": "r²SCAN+U", "program": "dft", "energy_above_hull_meV_per_atom": 0, "magnetic_order": "antiferromagnetic"}, "notes_on_the_results": {"notes": ["They are fitted to E = −Σ J e·e over pairs of unit vectors, so a positive J favours parallel spins. There are 5 couplings, out to 9.3 Å, which take in those of longer bonds. Of the couplings, 2 are too small to tell from none, and taken as none. The fit misses the energies by 0.00 meV per spin, where those energies span 0.99 meV per spin.", "All of one atom's couplings add up to: Fe +0.99 meV. In such a sum each counts as positive where it favours this order. In the model, parallel spins lie 0.99 meV per spin above this order, with the structure held.", "In the model this order is stable against every small turn, so no spiral, canting or other order lies lower.", "In a classical Monte Carlo (UppASD) it orders at 0.72 K, against 3.8 K in mean field. Its couplings of over a twentieth of the strongest join the spins only into chains. The Monte Carlo's figure then rests on what little holds the order together, and on the shape of the sample that was simulated, so it isn't given as a value. Whether and where the real crystal orders would also depend on quantum fluctuations and on the anisotropy, which is left out.", "The remaining notes are on the crystal's structure and ground state.", "The crystal's relaxation moved far from the starting structure."]}, "run_times": {"this_property": ["r²SCAN+U single point, 14 runs (44 atoms, spin-polarised): from 63 s (16 k-points) to 4.8 min (3×3×3 k-mesh) on 16 vCPUs (Intel Xeon), summing to 26 min.", "UppASD, classical Heisenberg Monte Carlo temperature scan with the model's ground state and spin waves (2 spins and 6 couplings per cell, supercells of some thousands of spins): 13 s on 16 vCPUs (Intel Xeon).", "Together these used 7.1 vCPU-hours."]}}